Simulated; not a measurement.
{"formula": "Cs2KCuF6", "space_group": "Fm-3m", "property": "phonon spectrum", "method": {"name": "harmonic phonons by finite displacements in r²SCAN", "program": "The DFT code for the forces and phonopy 4.13 for the interpolation, with our own scripts for the force constants and sums", "known_error": "In our tests of r²SCAN on magnetic insulators, mostly with a U, the highest optical frequency at Γ, without any longitudinal shift, was typically 1% from the measured one and at worst 35% (17 crystals), and the entropy, which lacks the spins' part, up to 22% too low (4)."}, "notes": ["The force constants are from frozen waves at 4 distinct wavevectors, on a superlattice that is at least 12 Å across.", "Its magnetic state has less symmetry than its space group, as has any distortion that comes with it, which can split modes, and where it makes two kinds of one named point, the softer is listed.", "The LO–TO splitting is from Born charges and ε∞ found by perturbation theory with PBEsol+U, on the crystal as relaxed in PBEsol+U, with a U of 7 eV on Cu, so the longitudinal modes and the highest frequency are less sure than the rest.", "The optical frequencies at Γ are without the shift of the longitudinal modes.", "The sums over the modes are given whether or not the crystal survives to each temperature, and leave out anharmonicity, thermal expansion and the spins' part.", "An instability between the calculated wavevectors could be missed, as could a weak one to a uniform strain.", "The Debye temperature is that of a Debye spectrum with the same mean frequency, and can lie far from the usual one, which rests on the sound waves.", "The dispersion's lines are in the reciprocal axes of the conventional cell, and run from Γ up to the wave that doubles the primitive cell. A point with * is interpolated, which is least sure for the lowest branches, and can make a real mode imaginary. At ζ = 0 the longitudinal modes have their shift for that direction. The moments make some equivalent directions unlike. Each line is only one of those, and its indices don't say which.", "The remaining notes are on the crystal's structure and ground state.", "r²SCAN can choose the wrong magnetic order, or give one to a crystal that really has none."], "caution": "The crystal's structure or ground state is in some doubt; see the notes after the results.", "structure": {"cell": {"a": 8.947}, "sites": [["Cs", "8c", 0.25, 0.25, 0.25], ["K", "4a", 0, 0, 0], ["Cu", "4b", 0.5, 0.5, 0.5], ["F", "24e", 0.2874, 0, 0]], "relaxed_in": "r²SCAN", "starting_structure": "a calculated one from the Materials Project"}, "values": {"has_imaginary_modes": false, "highest_frequency_cm-1": 506, "optical_frequencies_at_gamma_cm-1": [69, 69, 69, 88, 88, 88, 89, 89, 89, 163, 163, 163, 189, 189, 189, 243, 243, 243, 279, 279, 279, 381, 381, 465, 465, 465, 491], "highest_longitudinal_frequency_at_gamma_cm-1": 502, "frequencies_at_zone_boundary_cm-1": {"L": [54, 54, 59, 59, 68, 70, 91, 98, 98, 102, 102, 124, 152, 152, 160, 188, 195, 195, 241, 241, 264, 276, 276, 291, 384, 384, 463, 463, 490, 506], "X": [55, 55, 57, 65, 65, 74, 74, 85, 93, 102, 102, 108, 160, 164, 164, 193, 193, 195, 239, 239, 265, 281, 281, 298, 381, 404, 465, 465, 476, 489]}, "dispersion_cm-1": {"(ζ, 0, 0)": {"ζ = 0": [0, 0, 0, 69, 69, 69, 88, 88, 88, 89, 89, 105, 163, 163, 189, 189, 189, 196, 243, 243, 243, 279, 279, 283, 381, 381, 465, 465, 491, 502], "ζ = 1/2*": [35, 35, 64, 64, 67, 67, 83, 83, 90, 96, 96, 126, 162, 164, 164, 191, 191, 192, 241, 241, 254, 280, 280, 289, 382, 391, 466, 466, 489, 495], "ζ = 1": [55, 55, 57, 65, 65, 74, 74, 85, 93, 102, 102, 108, 160, 164, 164, 193, 193, 195, 239, 239, 265, 281, 281, 298, 381, 404, 465, 465, 476, 489]}, "(ζ, ζ, 0)": {"ζ = 0": [0, 0, 0, 69, 69, 69, 88, 88, 88, 89, 89, 105, 163, 163, 189, 189, 189, 196, 243, 243, 243, 279, 279, 283, 381, 381, 465, 465, 491, 502], "ζ = 1/2*": [47, 51, 62, 63, 69, 72, 87, 94, 95, 98, 103, 117, 151, 160, 164, 190, 192, 195, 241, 248, 251, 276, 286, 289, 384, 387, 463, 468, 490, 496], "ζ = 1": [55, 55, 57, 65, 65, 74, 74, 85, 93, 102, 102, 108, 160, 164, 164, 193, 193, 195, 239, 239, 265, 281, 281, 298, 381, 404, 465, 465, 476, 489]}, "(ζ, ζ, ζ)": {"ζ = 0": [0, 0, 0, 69, 69, 69, 88, 88, 88, 89, 89, 105, 163, 163, 189, 189, 189, 196, 243, 243, 243, 279, 279, 283, 381, 381, 465, 465, 491, 502], "ζ = 1/4*": [35, 35, 56, 66, 66, 67, 89, 91, 91, 96, 96, 106, 158, 158, 183, 188, 192, 192, 242, 242, 254, 277, 277, 287, 383, 383, 464, 464, 490, 504], "ζ = 1/2": [54, 54, 59, 59, 68, 70, 91, 98, 98, 102, 102, 124, 152, 152, 160, 188, 195, 195, 241, 241, 264, 276, 276, 291, 384, 384, 463, 463, 490, 506]}}, "density_of_states": {"bin_width_cm-1": 40, "percent_of_modes": [1, 19, 19, 5, 15, 1, 13, 6, 0, 7, 0, 7, 6]}, "mean_frequency_cm-1": 209, "mean_frequency_by_element_cm-1": {"Cs": 66, "K": 155, "Cu": 281, "F": 254}, "debye_temperature_of_the_mean_frequency_K": 402, "widest_gap_cm-1": 83, "branch_groups": [{"branches": 12, "range_cm-1": [0, 128], "kinetic_energy_percent": {"Cs": 49, "F": 39}}, {"branches": 6, "range_cm-1": [151, 196], "kinetic_energy_percent": {"F": 56, "K": 41}}, {"branches": 3, "range_cm-1": [239, 265], "kinetic_energy_percent": {"F": 98}}, {"branches": 3, "range_cm-1": [276, 298], "kinetic_energy_percent": {"F": 72, "Cu": 26}}, {"branches": 2, "range_cm-1": [381, 404], "kinetic_energy_percent": {"F": 99}}, {"branches": 4, "range_cm-1": [463, 506], "kinetic_energy_percent": {"F": 73, "Cu": 26}}], "zero_point_energy_meV_per_atom": 38.9, "vibrational_free_energy_meV_per_atom": {"50 K": 38, "100 K": 34, "200 K": 15, "298 K": -14, "600 K": -143, "1000 K": -372}, "vibrational_entropy_J_per_K_mol_atoms": {"50 K": 4.4, "100 K": 11.9, "200 K": 23.8, "298 K": 32.2, "600 K": 48.6, "1000 K": 61.2}, "isochoric_heat_capacity_J_per_K_mol_atoms": {"50 K": 7.6, "100 K": 14.0, "200 K": 20.0, "298 K": 22.3, "600 K": 24.2, "1000 K": 24.7}, "isochoric_specific_heat_at_298_K_J_per_g_K": 0.463, "mean_on_site_force_constant_N_per_m": {"Cs": 37, "K": 59, "Cu": 393, "F": 92}, "rms_displacement_along_one_axis_at_298_K_Å": {"Cs": 0.127, "K": 0.11, "Cu": 0.09, "F": 0.136}, "rms_displacement_along_one_axis_at_0_K_Å": {"Cs": 0.046, "K": 0.055, "Cu": 0.04, "F": 0.07}}, "ground_state": {"method": "r²SCAN", "program": "dft", "energy_above_hull_meV_per_atom": 0, "magnetic_order": "antiferromagnetic"}, "notes_on_the_results": {"notes": ["The zone's boundary is listed only where a wave doubles the cell. The softest mode there has 82% of its kinetic energy on Cs and 11% on F, and moves the atoms mostly across the wavevector. Cs moves furthest.", "The forces are those of its calculated antiferromagnetic order at 0 K.", "The remaining notes are on the crystal's structure and ground state.", "Without a U, the gap in r²SCAN of a compound with moments on an open d shell can be several times too narrow."]}, "run_times": {"this_property": ["r²SCAN single point (20 atoms, 64 k-points, spin-polarised): 26 s on 4 vCPUs (AMD EPYC).", "r²SCAN single point, 34 runs (spin-polarised): from 18 s (20 atoms, 64 k-points) to 50 s (40 atoms, 32 k-points) on 16 vCPUs (AMD EPYC), summing to 17 min.", "PBEsol+U single point, 2 runs (20 atoms, spin-polarised): 13 s (32 k-points) and 20 s (108 k-points) on 4 vCPUs (AMD EPYC).", "PBEsol+U relaxation (20 atoms, 32 k-points, spin-polarised, 5 steps): 10 s on 16 vCPUs (AMD EPYC).", "PBEsol+U single point with band energies, 2 runs (20 atoms, 108 k-points, spin-polarised): 14 s (bands at 38 k-points) and 15 s (bands at 41 k-points) on 16 vCPUs (AMD EPYC).", "PBEsol+U DFPT permittivity and Born charges with their ground state (20 atoms, 49 k-points, 64-point k-mesh for the field's response in a reduced basis, spin-polarised): 3.0 min on 16 vCPUs (AMD EPYC).", "phonopy, phonon spectrum and thermal properties from given force constants (10 atoms): 4 s on 4 vCPUs (AMD EPYC).", "phonopy, phonon density of states from given force constants (10 atoms): 3 s on 4 vCPUs (AMD EPYC).", "phonopy, phonon dispersion from given force constants (10 atoms): 2 s on 4 vCPUs (AMD EPYC).", "Together these used 5.7 vCPU-hours."]}}